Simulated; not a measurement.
{"formula": "GdGaO3", "space_group": "R-3c", "property": "effective masses", "method": {"name": "r²SCAN without spin–orbit coupling or phonons, as the bare bands' conductivity masses, averaged over each edge's carriers at 300 K", "program": "The DFT code and BoltzTraP2 26.3.1"}, "notes": ["A carrier's mass is the harmonic mean over directions.", "The distance to the next band is the least at one k-point, among the states within 0.1 eV of the edge.", "Spin–orbit coupling on its heavy atoms can change the masses markedly.", "The moments are held in their order, which a real crystal may have lost at 300 K. Another order, even of nearly the same energy, can halve or double a heavy mass.", "Values are capped at 50 mₑ. A heavier mass is only rough, and the interpolation's noise can make it far too light.", "Coordinates of k are in the reciprocal axes of the conventional cell.", "The remaining notes are on the crystal's structure and ground state.", "The gap in r²SCAN is typically 20 to 30% too narrow, by our tests.", "r²SCAN can choose the wrong magnetic order, or give one to a crystal that really has none."], "caution": "Some of these results are doubtful; see the notes after them.", "structure": {"cell": {"a": 5.455, "c": 12.976}, "sites": [["Gd", "6a", 0, 0, 0.25], ["Ga", "6b", 0, 0, 0], ["O", "18e", 0.4154, 0, 0.25]], "relaxed_in": "r²SCAN", "starting_structure": "a calculated one from the Alexandria database"}, "values": {"electron_mass_mₑ": "over 50", "electron_masses_by_direction_mₑ": {"in the ab plane": "over 50", "along c": "over 50"}, "electron_density_of_states_mass_mₑ": "over 50", "conduction_bottom_at": "zone-boundary point k = (0, 0, 1.5)", "distance_to_the_next_conduction_band_of_its_spin_eV": 0.0, "hole_mass_mₑ": 2.0, "hole_masses_by_direction_mₑ": {"in the ab plane": 2.5, "along c": 1.4}, "hole_density_of_states_mass_mₑ": 8.6, "effective_density_of_valence_states_at_300_K_per_cm3": 6.4e+20, "valence_top_at": "zone-boundary point k = (0, 0.5, 1)", "distance_to_the_next_valence_band_of_its_spin_eV": 0.03}, "ground_state": {"method": "r²SCAN", "program": "dft", "energy_above_hull_meV_per_atom": 63, "magnetic_order": "antiferromagnetic"}, "notes_on_the_results": {"notes": ["Electrons, whose edge lies at the zone-boundary point k = (0, 0, 1.5): 170 mₑ in the ab plane and 74 along c, with a harmonic mean of 120. Their density-of-states mass, with all bands and valleys, is 64 mₑ. At the edge's own wavevector, the next band of its spin lies 0.07 eV higher. Among the states within 0.1 eV of the edge, that vertical distance falls to zero.", "HSE06 puts the conduction bottom at Γ, so the electrons' masses may differ from these.", "HSE06 puts the valence top at Γ, so the holes' masses may differ from these.", "The conduction bottom is probably gadolinium's empty 4f level, as it chiefly was in 161 of the 162 similar crystals with such heavy electrons whose edges we analysed. The electrons' masses then depend strongly on where that level falls, and in one repeat a second code's was nearly three times as heavy.", "The remaining notes are on the crystal's structure and ground state.", "Another structure of this formula, one from the Materials Project in space group Pnma, lies 38 meV per atom below the crystal."], "on_the_method": {"known_error": "We have no test on magnets or on bands as narrow as its electrons', whose masses depend strongly on the functional, and whose real carriers often hop as small polarons."}}, "run_times": {"this_property": ["r²SCAN single point with band energies, 5 runs (10 atoms, 7×7×7 k-mesh, spin-polarised): from 13 s (bands at 65 k-points) to 40 s (bands at 320 k-points) on 16 vCPUs (AMD EPYC), summing to 2.2 min.", "r²SCAN single point with band energies (10 atoms, 7×7×7 k-mesh, bands at 31 k-points, spin-polarised): 25 s on 4 vCPUs (AMD EPYC).", "BoltzTraP2, band interpolation and Boltzmann transport (10 atoms, 24 bands, 614 irreducible k-points): 57 s on 4 vCPUs (AMD EPYC).", "Together these used 41 vCPU-minutes."]}}